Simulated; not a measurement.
{"formula": "Tl2CuSnS4", "space_group": "I-4", "property": "refractive index and optical absorption", "method": {"name": "r²SCAN+rVV10 by independent particles, moved to HSE06's gap, without excitons, local fields, phonons or spin–orbit coupling", "program": "dft", "known_error": "We have no test on magnets, and in our tests on 54 other crystals with direct gaps over 1.2 eV, it missed the refractive index measured below the gap by 3% on average."}, "notes": ["The onsets share the error of HSE06's gap. In our tests on 44 magnetic insulators of 3d metals, HSE06 missed the measured gap, mostly an edge of absorption, by 0.7 eV on average, and was usually too wide.", "The remaining notes are on the crystal's structure and ground state.", "Without a U, the gap in r²SCAN+rVV10 of a compound with moments on an open d shell can be several times too narrow.", "r²SCAN+rVV10 can choose the wrong magnetic order, or give one to a crystal that really has none."], "caution": "Some of these results are doubtful; see the notes after them.", "structure": {"cell": {"a": 7.154, "c": 7.685}, "sites": [["Tl", "2a", 0, 0, 0], ["Tl", "2c", 0, 0.5, 0.25], ["Cu", "2b", 0, 0, 0.5], ["Sn", "2d", 0, 0.5, 0.75], ["S", "8g", 0.1613, 0.2534, 0.5954]], "relaxed_in": "r²SCAN+rVV10", "starting_structure": "a calculated one from the Alexandria database"}, "values": {"refractive_index_at_long_wavelengths": 3.14, "electronic_permittivity": 9.85, "refractive_index_at_589_nm": 2.9, "refractive_index_at_589_nm_by_polarisation": {"across c": 3.04, "along c": 2.59}, "birefringence_at_long_wavelengths": 0.709, "birefringence_at_589_nm": 0.468, "abbe_number": null, "onset_of_direct_absorption_at_1_per_μm_eV": 1.24, "onset_above_band_gap_eV": 0.12, "onset_of_direct_absorption_at_10_per_μm_eV": 1.27, "direct_absorption_at_589_nm_per_μm": 15, "efficiency_of_an_ideal_solar_cell_0.5_μm_thick_by_direct_absorption_percent": 29.0}, "ground_state": {"method": "r²SCAN+rVV10", "program": "dft", "energy_above_hull_meV_per_atom": 55, "magnetic_order": "antiferromagnetic", "kind_of_order_is_decided_in_this_method": false}, "notes_on_the_results": {"notes": ["Every transition is moved up by 0.78 eV, which makes the least direct gap 1.24 eV, as in HSE06. The band gap in HSE06 is 1.13 eV, and without phonons nothing is absorbed between the two.", "The transition across r²SCAN+rVV10's least direct gap is weak: its Kane energy 2|p|²/m is 0.08 eV, as a mean over polarisations (0.11 across c and 0.01 along c). The first transition at that point whose mean Kane energy is 1 eV or more lies 2.83 eV higher. But absorption is strong just above that gap, so the transition across the least direct gap doesn't describe the edge.", "Up to 8 eV, the mean ε₂, smoothed by 0.1 eV, has 5 peaks, of which the lowest in energy and the most prominent are 9.7 at 1.3 eV, 3.8 at 2.2 eV, 9.6 at 5.4 eV and 9.6 at 6.5 eV.", "Light of 589 nm lies above the direct gap, so the index there is the real part of a complex one, which we haven't tested and which can change fast with the wavelength. The mean index rises by 0.1164 from 656 to 486 nm, for an Abbe number of 16.2, which doesn't count, since the crystal absorbs at or near those wavelengths.", "Sunlight (AM1.5G) offers 43.4 mA/cm² above the band gap of 1.13 eV, of which a film 500 nm thick on a mirror, with no reflection at its front, absorbs 37.9 by direct transitions. With only the radiative loss of a perfect absorber with that gap, a film's efficiency would be 29.0%. That is as uncertain as the absorption near the edge.", "The shift exceeds the gap that it corrects, so the strength of the absorption near the edge is uncertain. Where that absorption is strong, the index is uncertain too, even at long wavelengths. In a magnet one shift for all transitions is crude, and those within an ion's own shell, which colour many such crystals, are missing. Its magnetic order, with its orbitals, has less symmetry than the given structure, and so adds to any difference between polarisations. Domains, or warmth, would average that part out. If p, d or f levels of Tl form a band edge, spin–orbit coupling mixes them, which can brighten a weak or forbidden transition, though not one that parity forbids.", "The order of its spins splits polarisations that the given structure makes alike, so the spread of the onsets is unsure, and the birefringence may owe something to that order.", "The remaining notes are on the crystal's structure and ground state.", "The magnetic order is undecided, since the lowest states are too close to rank with confidence.", "The gap depends on the order: in r²SCAN+rVV10 and on the same k-points, another state, with a net moment of 1.0 μB per formula unit, has a gap that is 0.17 eV narrower."]}, "run_times": {"this_property": ["HSE06 single point with band energies (16 atoms, 18 k-points, bands at 13 k-points, spin-polarised): 2.3 min on 16 vCPUs (Intel Xeon).", "r²SCAN+rVV10 single point with independent-particle optics (16 atoms, 108 k-points, 155 bands, k·p interpolation between the k-points, spin-polarised): 1.9 min on 16 vCPUs (Intel Xeon).", "r²SCAN+rVV10 single point with independent-particle optics (16 atoms, 108 k-points, 1 k-point for the optics, 21 empty bands, spin-polarised): 92 s on 16 vCPUs (Intel Xeon).", "Together these used 91 vCPU-minutes."]}}